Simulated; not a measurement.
{"formula": "SrCaNi(PO4)2", "space_group": "P-1", "property": "effective masses", "method": {"name": "r²SCAN+U without spin–orbit coupling or phonons, as the bare bands' conductivity masses, averaged over each edge's carriers at 300 K", "program": "The DFT code and BoltzTraP2 26.3.1"}, "notes": ["A carrier's mass is the harmonic mean over directions.", "The distance to the next band is the least at one k-point, among the states within 0.1 eV of the edge.", "The moments are held in their order, which a real crystal may have lost at 300 K. Another order, even of nearly the same energy, can halve or double a heavy mass.", "Values are capped at 50 mₑ. A heavier mass is only rough, and the interpolation's noise can make it far too light.", "These masses can depend strongly on the U, and with the same U two codes differed by a quarter in one of our tests. Real carriers in such a crystal may hop as small polarons, which are left out.", "The remaining notes are on the crystal's structure and ground state.", "In our tests on oxides of divalent Mn or Ni, the gap in r²SCAN with a U was mostly too narrow, by up to 1.8 eV.", "r²SCAN+U can choose the wrong magnetic order, or give one to a crystal that really has none."], "caution": "Some of these results are doubtful; see the notes after them.", "structure": {"cell": {"a": 5.627, "b": 6.855, "c": 9.312, "alpha": 109.12, "beta": 101.34, "gamma": 98.41}, "sites": [["Sr", "2i", 0.23, 0.1931, 0.4343], ["Ca", "2i", 0.5139, 0.4238, 0.164], ["Ni", "2i", 0.1425, 0.852, 0.0585], ["P", "2i", 0.1134, 0.5827, 0.2746], ["P", "2i", 0.3434, 0.0339, 0.7998], ["O", "2i", 0.0838, 0.4095, 0.1109], ["O", "2i", 0.1094, 0.4578, 0.6596], ["O", "2i", 0.1335, 0.9666, 0.8737], ["O", "2i", 0.1452, 0.7997, 0.2578], ["O", "2i", 0.2353, 0.0048, 0.6301], ["O", "2i", 0.3541, 0.5664, 0.3797], ["O", "2i", 0.4557, 0.0999, 0.1906], ["O", "2i", 0.4887, 0.2646, 0.905]], "relaxed_in": "r²SCAN+U (U = 2.4 eV on Ni)", "starting_structure": "a calculated one from the Materials Project"}, "values": {"electron_mass_mₑ": "over 50", "electron_masses_by_direction_mₑ": {"at 3° from [1−10]": "over 50", "at 14° from [110]": "over 50", "at 6° from the normal to the ab plane": "over 50"}, "electron_density_of_states_mass_mₑ": 19, "effective_density_of_conduction_states_at_300_K_per_cm3": 2e+21, "distance_to_the_next_conduction_band_of_its_spin_eV": 0.11, "hole_mass_mₑ": 12, "hole_masses_by_direction_mₑ": {"at 2° from [110]": 4.8, "at 3° from the normal to the ab plane": 30, "at 12° from [1−10]": "over 50"}, "hole_density_of_states_mass_mₑ": 9.6, "effective_density_of_valence_states_at_300_K_per_cm3": 7.5e+20, "distance_to_the_next_valence_band_of_its_spin_eV": 0.03}, "ground_state": {"method": "r²SCAN+U", "program": "dft", "energy_above_hull_meV_per_atom": 22, "magnetic_order": "antiferromagnetic"}, "notes_on_the_results": {"notes": ["Electrons: 190 mₑ at 3° from [1−10], 810 at 14° from [110] and 1700 at 6° from the normal to the ab plane, with a harmonic mean of 430. Their density-of-states mass, with all bands and valleys, is 18.7 mₑ. At the edge's own wavevector, the next band of its spin lies 0.14 eV higher. Among the states within 0.1 eV of the edge, that vertical distance falls to about 0.11 eV.", "Holes: 4.75 mₑ at 2° from [110], 30.1 at 3° from the normal to the ab plane and 67 at 12° from [1−10], with a harmonic mean of 11.6. Their density-of-states mass, with all bands and valleys, is 9.63 mₑ. At the edge's own wavevector, the next band of its spin lies 0.13 eV lower. Among the states within 0.1 eV of the edge, that vertical distance falls to about 0.03 eV.", "The magnetic cell is twice as large as the crystal's primitive cell. That folds the bands, so the next band can be the same one, brought from another wavevector."], "on_the_method": {"known_error": "We have no test on magnets or on bands as narrow as its electrons' and holes', whose masses depend strongly on the functional and the U, and whose real carriers often hop as small polarons."}}, "run_times": {"this_property": ["r²SCAN+U single point with band energies, 6 runs (52 atoms, 80 k-points, spin-polarised): from 2.1 min (bands at 51 k-points) to 5.2 min (bands at 160 k-points) on 16 vCPUs (AMD EPYC), summing to 24 min.", "BoltzTraP2, band interpolation and Boltzmann transport (52 atoms, 24 bands, 132 irreducible k-points): 6 s on 4 vCPUs (AMD EPYC).", "Together these used 6.5 vCPU-hours."]}}